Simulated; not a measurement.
{"formula": "RuAs2", "space_group": "Pnnm", "property": "the paramagnet's gap, local moments and mass enhancement, from its d electrons' repulsion", "method": {"name": "DFT+DMFT, starting from the crystal as relaxed in r²SCAN", "program": "w2dynamics 1.1.5; Quantum ESPRESSO 7.5; TRIQS 4.0.2", "settings": {"double_counting": "fixed", "bands": "pbesol", "kelvin": 600, "anion_u": true}, "run_in": "PBEsol+DMFT at 600 K with a fixed double counting", "by_quantity": ["band gap: PBEsol+DMFT at 600 K with a fixed double counting, paramagnetic"], "in_general": "Dynamical mean-field theory solves open d shells' density–density repulsion by quantum Monte Carlo, without magnetic order, spin–orbit coupling or correlations between atoms. It starts from DFT, with a fixed U lowering anions' p levels. U is from linear response (±0.5 eV), and J 70% of the atom's. Gaps are mostly within 1 eV of measurement (Fe₂O₃'s is nearly doubled), γ within about threefold. Some Mott insulators stay metallic. This calculation starts from PBEsol's bands. In our tests its gaps on r²SCAN's and PBEsol's bands differed by up to about 0.8 eV, either way. On r²SCAN's its γ was lower in 9 of 10 metals, typically by 15%, and so further below measurement in 8. On r²SCAN's bands over a third of the high-spin oxides of Mn, Fe and Co didn't settle, and so got no values. On PBEsol's, the fluoride MnF₂'s gap is 2 to 4 eV too narrow. Quantum ESPRESSO gives the bands and U. TRIQS gives the orbitals and lattice sums, and w2dynamics the Monte Carlo, which TRIQS repeats. Our own scripts run the loop, fit the self-energy, and derive gaps, masses and γ.", "caveats": ["A broad band may give none, though it holds many states. The gap is found from a self-energy that is continued from imaginary frequencies, so gaps that differ by under about 0.4 eV may differ only by noise.", "Hund's coupling, the double counting and the use of a U on anions were chosen here to suit measured gaps, masses and heat capacities, perhaps including this crystal's."]}, "notes": ["DFT+DMFT of the paramagnet at 600 K, by w2dynamics and TRIQS on Quantum ESPRESSO's PBEsol bands without spin. The p levels are lowered by a fixed U, from linear response in other compounds: 2 eV on As. The d shells have U from linear response and J at 70% of the free atom's: 4.6 and 0.62 eV for Ru. The double counting is fixed at the bands' own d counts, which holds the shells near those, in place of the density's feedback."], "values": {"paramagnet's_state_by_DMFT_(insulator_semimetal_bad_metal_damped_metal_or_Fermi_liquid)": "insulator", "paramagnet's_gap_by_DMFT_in_eV": 0.5, "magnetic_ions'_share_of_the_states_at_the_poorer_edge_of_the_gap_by_DMFT_taken_as_0_if_there_is_no_gap_or_a_wide_band_sets_it_in_%": 0, "mass_enhancement_by_DMFT": null, "electronic_heat_capacity_coefficient_γ_by_DMFT_per_formula_unit_in_mJ/(mol_K²)": null, "paramagnet's_largest_lasting_local_moment_along_one_axis_by_DMFT_in_μB": 0.0, "largest_instantaneous_local_moment_along_one_axis_by_DMFT_in_μB": 1.42}, "structure": {"cell": {"a": 5.435, "b": 6.202, "c": 3.001}, "sites": [["Ru", "2a", 0, 0, 0], ["As", "4g", 0.1708, 0.3668, 0]], "relaxed_in": "r²SCAN", "starting_structure": "a measured one from the Crystallography Open Database"}, "notes_on_the_results": {"notes": ["The paramagnet is an insulator, with a gap of 0.5 eV, where the bands have a gap of 0.5 eV. In their nearest 0.5 eV, the main bodies of states are 61% Ru d on the filled side and 60% Ru d on the empty one. They begin 0.2 eV further apart than the gap's edges, so the few states that set it may be of another kind.", "Ru's d shell holds 7.54 electrons with its share of the bonds (7.49 in the bands), and that number fluctuates by ±0.95. Electrons in each orbital (x lies along a, and z at right angles to a and b): eg 1.28; eg 1.42; t₂g 1.78; t₂g 1.80; t₂g (dz²) 1.27.", "Ru's moment is 1.42 μB at any instant, as a root mean square along one axis, and 0.04 μB of that lasts rather than being screened. Its d states peak at about −1.5, +0.8 and +2.5 eV from the middle of the gap. Peaks that lie over 1 eV away are rough, and may merge. A broad band may give none, though it holds many states. The gap is found from a self-energy that is continued from imaginary frequencies, so gaps that differ by under about 0.4 eV may differ only by noise."], "on_the_method": {"caveats": ["In their nearest 0.5 eV, the main bodies of states are 61% Ru d on the filled side and 60% Ru d on the empty one. They begin 0.2 eV further apart than the gap's edges, so the few states that set it may be of another kind."]}}, "run_times": {"this_calculation": ["Quantum ESPRESSO, DFPT@PBEsol linear-response Hubbard U with its ground state (6 atoms, 1 perturbed atom, coarse k- and q-meshes): 82 s on 16 vCPUs (AMD EPYC)."]}}